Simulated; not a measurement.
{"formula": "WIr2Zn2", "space_group": "Cmmm", "property": "relaxed structure and formation energy", "method": {"name": "r²SCAN", "program": "our DFT code", "known_error": "On alloys and other crystals with few anions or none in our tests, it missed measured formation enthalpies by 0.05 eV per atom and volumes by 1.5% on average. Its competing phases and elements may have used any of our builds. Put on one zero, their energies agreed within 0.13 meV per atom in nine of ten, but about one magnetic run in fifty ended in another state."}, "notes": ["A learned potential took the relaxation's first steps, and DFT finished it. No distortion of lower symmetry was looked for, except any that an order of spins or orbitals brings, so the crystal may be unstable against one.", "The values with spin–orbit coupling rest on a further run, with no atom moved. All the others leave it out. In our tests on six compounds, our DFT code and VASP differed by 0.01 eV per atom on average in the coupling's effect on the formation energy.", "The hull is built from a list of measured and predicted phases of these elements, in the same method. Most of those were relaxed by a learned potential and then loosely by DFT, which in a few left the potential's cell as it was.", "In our tests the cohesive energies of 22 transition metals missed by 0.4 eV per atom on average, and a compound carries its elements' errors in proportion.", "The states at the Fermi level are averaged over about 0.1 eV.", "The formation energy is relative to bcc W, fcc Ir and hcp Zn.", "Our list of phases has no other structure of this formula, so none was compared."], "caution": "Some of these results are doubtful; see the notes after them.", "structure": {"cell": {"a": 2.802, "b": 18.719, "c": 2.836}, "sites": [["W", "2a", 0, 0, 0], ["Ir", "4j", 0, 0.4028, 0.5], ["Zn", "4i", 0, 0.1903, 0]], "relaxed_in": "r²SCAN", "before_relaxation": {"source": "a calculated one from the Alexandria database", "space_group": "Cmmm", "cell": {"a": 2.821, "b": 19.097, "c": 2.85}, "sites": [["W", "2a", 0, 0, 0], ["Ir", "4j", 0, 0.404, 0.5], ["Zn", "4i", 0, 0.1901, 0]]}}, "values": {"formation_energy_eV_per_atom": -0.247, "energy_above_hull_meV_per_atom": 61, "cohesive_energy_eV_per_atom": 5.28, "band_gap_eV": 0.0, "states_at_fermi_level_per_eV_per_atom": 0.39, "unenhanced_sommerfeld_coefficient_mJ_per_K2_per_mol_of_atoms": 0.92, "density_g_per_cm3": 15.61, "volume_Å3_per_atom": 14.87, "magnetic_order": "none", "formation_energy_with_spin_orbit_eV_per_atom": -0.235, "band_gap_with_spin_orbit_eV": 0.0, "states_at_fermi_level_with_spin_orbit_per_eV_per_atom": 0.41, "dimensions_of_bonding": 3, "is_polar": false, "nearest_neighbours_Å": {"Zn–Zn": 2.64, "Ir–Zn": 2.65, "W–Ir": 2.7}, "neighbours": {"W": "8 Ir at 2.70 Å and 4 W (2 at 2.80 and 2 at 2.84 Å) [cuboctahedron]", "Ir": "4 Zn at 2.65 Å, 4 W at 2.70 Å and 4 Ir (2 at 2.80 and 2 at 2.84 Å) [cuboctahedron]", "Zn": "6 Zn (2 at 2.64, 2 at 2.80 and 2 at 2.84 Å) and 4 Ir at 2.65 Å"}, "shortest_distances_of_other_pairs_Å": {"W–Zn": 3.56}, "lowest_mixture_of_other_formulas": [{"formula": "Ir4Zn9", "space_group": "I4/mmm", "share_of_atoms": 0.52, "formation_energy_eV_per_atom": -0.305, "structure_is_from": "our own calculations"}, {"formula": "WIr", "space_group": "Pmma", "share_of_atoms": 0.32, "formation_energy_eV_per_atom": -0.301, "structure_is_from": "the Materials Project"}, {"formula": "WIr2Zn", "space_group": "P4/mmm", "share_of_atoms": 0.16, "formation_energy_eV_per_atom": -0.336, "structure_is_from": "Alexandria"}], "energy_above_that_mixture_meV_per_atom": 61}, "notes_on_the_results": {"notes": ["In a separate calculation of its elastic constants at 0 K, a strain lowered the structure's energy, so it came out mechanically unstable. These values are for it undistorted.", "No lower state came from starting with parallel or opposed spins."]}, "run_times": {"relaxation_and_ground_state": ["The learned potential PET-MAD, first guess at the structure, which DFT may not use (5 atoms): 10 s on 4 vCPUs (AMD EPYC).", "Our DFT code, r²SCAN single point, 10 runs: from 7 s (5 atoms, 540 k-points, light settings) to 24 s (10 atoms, 280 k-points, spin-polarised, light settings) on 4 vCPUs (AMD EPYC), summing to 2.3 min.", "Our DFT code, r²SCAN single point, 2 runs (10 atoms, spin-polarised, light settings): 10 s (280 k-points) and 11 s (400 k-points) on 16 vCPUs (AMD EPYC).", "Our DFT code, r²SCAN relaxation (5 atoms, 640 k-points, 6 steps): 19 s on 4 vCPUs (AMD EPYC).", "Our DFT code, r²SCAN relaxation (5 atoms, 1,440 k-points, 5 steps): 11 s on 16 vCPUs (AMD EPYC).", "Our DFT code, r²SCAN single point with band energies (5 atoms, 630 k-points, bands at 529 k-points): 20 s on 4 vCPUs (AMD EPYC).", "Our DFT code, r²SCAN single point with density of states (5 atoms, 240 k-points, 1,920-point k-mesh for the density of states): 16 s on 4 vCPUs (AMD EPYC).", "Our DFT code, r²SCAN+SOC single point with density of states (5 atoms, 240 k-points, 1,920-point k-mesh for the density of states): 16 s on 16 vCPUs (AMD EPYC).", "Together these used 26 vCPU-minutes."]}}